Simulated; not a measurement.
{"formula": "LaScO3", "space_group": "Pnma", "property": "formation and cohesive energy", "units": {"formation energy": "eV per atom", "cohesive energy": "eV per atom"}, "notes": ["The measured volume is a single paper's, mostly at room temperature, and other papers' can differ from it by 1 or 2%.", "These energies are for 0 K, without zero-point motion, and without spin–orbit coupling unless their method names it.", "The starting structure is a measured one from the Crystallography Open Database, with 20 atoms in the primitive cell.", "A method without structure_from relaxed the crystal itself. Its time sums all of its runs on this crystal, with any search of magnetic orders. A method with structure_from starts from that ground state, whose runs its time leaves out, and so does one with relaxed_again_from, which then relaxes the crystal by its own method. Runs on elements and free atoms, which many crystals share, are mostly left out too. Machines differ, so like runs' times can differ severalfold. K-points are counted before symmetry."], "calculated": {"the local density approximation": [{"method": "LDA", "program": "our DFT code", "notes": ["Its PAW files were made for PBE, and in tests two programs' LDA formation energies typically differed by 0.01 eV per atom, and by 0.02 in oxides."], "values": {"formation energy": -3.887}, "volume_above_measured_percent": -4.5, "vCPU_hours": 0.094, "longest_run": "Our DFT code, LDA relaxation (20 atoms, 36 k-points, 5 steps): 23 s on 4 vCPUs (AMD EPYC)"}], "GGAs": [{"method": "BLYP", "program": "our DFT code", "values": {"formation energy": -3.659}, "volume_above_measured_percent": 4.9, "vCPU_hours": 0.1, "longest_run": "Our DFT code, BLYP relaxation (20 atoms, 36 k-points, 7 steps): 20 s on 4 vCPUs (AMD EPYC)"}, {"method": "PBE", "program": "VASP 6.6.1", "values": {"formation energy": -3.519}, "volume_above_measured_percent": 1.6}, {"method": "PBE", "program": "our DFT code", "values": {"formation energy": -3.512}, "volume_above_measured_percent": 1.7, "vCPU_hours": 0.11, "longest_run": "Our DFT code, PBE single point with band energies (20 atoms, 36 k-points, bands at 72 k-points): 13 s on 16 vCPUs (AMD EPYC)"}, {"method": "PBEsol", "program": "our DFT code", "values": {"formation energy": -3.607}, "volume_above_measured_percent": -1.9, "vCPU_hours": 0.12, "longest_run": "Our DFT code, PBEsol relaxation (20 atoms, 36 k-points, 6 steps): 24 s on 4 vCPUs (AMD EPYC)"}, {"method": "PBEsol", "program": "VASP 6.6.1", "values": {"formation energy": -3.618}, "volume_above_measured_percent": -1.9}, {"method": "revPBE", "program": "our DFT code", "values": {"formation energy": -3.349}, "volume_above_measured_percent": 3.6, "vCPU_hours": 0.12, "longest_run": "Our DFT code, revPBE single point with band energies (20 atoms, 36 k-points, bands at 72 k-points): 15 s on 16 vCPUs (AMD EPYC)", "notes_on_the_results": {"notes": ["Its formation energy is from double hcp La (space group P6_3/mmc), hcp Sc (space group P6_3/mmc, ferromagnetic in revPBE, unlike the real metal) and O₂ molecules."]}}, {"method": "RPBE", "program": "our DFT code", "values": {"formation energy": -3.331}, "volume_above_measured_percent": 4.4, "vCPU_hours": 0.1, "longest_run": "Our DFT code, RPBE relaxation (20 atoms, 36 k-points, 7 steps): 19 s on 4 vCPUs (AMD EPYC)", "notes_on_the_results": {"notes": ["Its formation energy is from double hcp La (space group P6_3/mmc), hcp Sc (space group P6_3/mmc, ferromagnetic in RPBE, unlike the real metal) and O₂ molecules."]}}], "GGAs with dispersion forces": [{"method": "BEEF-vdW", "program": "VASP 6.6.1", "values": {"formation energy": -3.576}, "volume_above_measured_percent": 2.6, "notes_on_the_results": {"notes": ["Its formation energy is from double hcp La (space group P6_3/mmc), hcp Sc (space group P6_3/mmc, ferromagnetic in BEEF-vdW, unlike the real metal) and O₂ molecules."]}}, {"method": "optB86b-vdW", "program": "VASP 6.6.1", "values": {"formation energy": -3.754}, "volume_above_measured_percent": -0.4}, {"method": "optB88-vdW", "program": "VASP 6.6.1", "values": {"formation energy": -3.847}, "volume_above_measured_percent": 0.6}, {"method": "PBE+D3", "program": "our DFT code", "values": {"formation energy": -3.611}, "volume_above_measured_percent": -0.4, "vCPU_hours": 0.083, "longest_run": "Our DFT code, PBE+D3 single point with band energies (20 atoms, 36 k-points, bands at 15 k-points): 12 s on 4 vCPUs (AMD EPYC)"}, {"method": "rev-vdW-DF2", "program": "VASP 6.6.1", "values": {"formation energy": -3.739}, "volume_above_measured_percent": -0.2}, {"method": "revPBE+D3", "program": "our DFT code", "values": {"formation energy": -3.542}, "volume_above_measured_percent": -0.4, "vCPU_hours": 0.1, "longest_run": "Our DFT code, revPBE+D3 relaxation (20 atoms, 36 k-points, 5 steps): 16 s on 4 vCPUs (AMD EPYC)"}, {"method": "rVV10", "program": "VASP 6.6.1", "values": {"formation energy": -3.759}, "volume_above_measured_percent": 2.6}, {"method": "vdW-DF-cx", "program": "VASP 6.6.1", "values": {"formation energy": -3.696}, "volume_above_measured_percent": -1.4}, {"method": "vdW-DF2", "program": "VASP 6.6.1", "values": {"formation energy": -3.893}, "volume_above_measured_percent": 6.4}, {"method": "vdW-DF3-opt2", "program": "VASP 6.6.1", "values": {"formation energy": -3.775}, "volume_above_measured_percent": -0.6}], "meta-GGAs": [{"method": "LAK", "program": "VASP 6.6.1", "values": {"formation energy": -3.829}, "volume_above_measured_percent": 2.5, "notes_on_the_results": {"notes": ["Its formation energy is from double hcp La (space group P6_3/mmc, antiferromagnetic in LAK, unlike the real metal), hcp Sc (space group P6_3/mmc, ferromagnetic in LAK, unlike the real metal) and O₂ molecules."]}}, {"method": "MS2", "program": "VASP 6.6.1", "values": {"formation energy": -3.652}, "volume_above_measured_percent": -0.8, "notes_on_the_results": {"notes": ["Its formation energy is from double hcp La (space group P6_3/mmc), hcp Sc (space group P6_3/mmc, ferromagnetic in MS2, unlike the real metal) and O₂ molecules."]}}, {"method": "revTPSS", "program": "VASP 6.6.1", "notes": ["In our tests this functional took one or more elements, which it isn't run on, to energies that seem too low by over 0.1 eV per atom. A compound could do the same."], "values": {"formation energy": -3.593}, "volume_above_measured_percent": 0.1}, {"method": "r²SCAN", "program": "our DFT code", "values": {"formation energy": -3.833, "cohesive energy": 7.13}, "volume_above_measured_percent": 0.1, "vCPU_hours": 0.12, "longest_run": "Our DFT code, r²SCAN relaxation (20 atoms, 36 k-points, 5 steps): 15 s on 4 vCPUs (AMD EPYC)", "notes_on_the_results": {"notes": ["Its formation energy is from double hcp La (space group P6_3/mmc), hcp Sc (space group P6_3/mmc, ferromagnetic in r²SCAN, unlike the real metal; the moments lower it by about 40 meV per atom) and O₂ molecules."]}}, {"method": "r²SCAN", "program": "VASP 6.6.1", "values": {"formation energy": -3.846, "cohesive energy": 7.12}, "volume_above_measured_percent": 0.1, "notes_on_the_results": {"notes": ["Its formation energy is from double hcp La (space group P6_3/mmc), hcp Sc (space group P6_3/mmc, ferromagnetic in r²SCAN, unlike the real metal; the moments lower it by about 40 meV per atom) and O₂ molecules."]}}, {"method": "r²SCAN", "program": "ABINIT 10.8.3", "notes": ["With this program's PAW files, the formation energies of some oxides, nitrides and fluorides lay 0.04 to 0.07 eV per atom from another program's in tests."], "values": {"formation energy": -3.813}, "volume_above_measured_percent": 0.6, "notes_on_the_results": {"notes": ["Its formation energy is from double hcp La (space group P6_3/mmc), hcp Sc (space group P6_3/mmc, ferromagnetic in r²SCAN, unlike the real metal; the moments lower it by about 40 meV per atom) and O₂ molecules."]}}, {"method": "r²SCAN+D3", "program": "our DFT code", "values": {"formation energy": -3.884}, "volume_above_measured_percent": -0.9, "vCPU_hours": 0.11, "longest_run": "Our DFT code, r²SCAN+D3 relaxation (20 atoms, 36 k-points, 5 steps): 17 s on 4 vCPUs (AMD EPYC)", "notes_on_the_results": {"notes": ["Its formation energy is from double hcp La (space group P6_3/mmc), hcp Sc (space group P6_3/mmc, ferromagnetic in r²SCAN+D3, unlike the real metal; the moments lower it by about 40 meV per atom) and O₂ molecules."]}}, {"method": "r²SCAN+D4", "program": "our DFT code", "values": {"formation energy": -3.896}, "volume_above_measured_percent": -0.7, "vCPU_hours": 0.31, "longest_run": "Our DFT code, r²SCAN+D4 single point with band energies (20 atoms, 36 k-points, bands at 72 k-points): 55 s on 16 vCPUs (Intel Xeon)", "notes_on_the_results": {"notes": ["Its formation energy is from double hcp La (space group P6_3/mmc), hcp Sc (space group P6_3/mmc, ferromagnetic in r²SCAN+D4, unlike the real metal; the moments lower it by about 40 meV per atom) and O₂ molecules."]}}, {"method": "r²SCAN+rVV10", "program": "our DFT code", "values": {"formation energy": -3.898, "cohesive energy": 7.3}, "volume_above_measured_percent": -0.8, "vCPU_hours": 0.11, "longest_run": "Our DFT code, r²SCAN+rVV10 relaxation (20 atoms, 36 k-points, 5 steps): 17 s on 4 vCPUs (Intel Xeon 6975P-C)", "notes_on_the_results": {"notes": ["Its formation energy is from double hcp La (space group P6_3/mmc), hcp Sc (space group P6_3/mmc, ferromagnetic in r²SCAN+rVV10, unlike the real metal; the moments lower it by about 40 meV per atom) and O₂ molecules."]}}, {"method": "SCAN", "program": "VASP 6.6.1", "values": {"formation energy": -3.881}, "volume_above_measured_percent": -0.6, "notes_on_the_results": {"notes": ["Its formation energy is from double hcp La (space group P6_3/mmc), hcp Sc (space group P6_3/mmc, ferromagnetic in SCAN, unlike the real metal) and O₂ molecules."]}}], "hybrid functionals": [{"method": "B3LYP", "program": "our DFT code", "values": {"formation energy": -3.861}, "volume_above_measured_percent": 2.4, "vCPU_hours": 0.38, "longest_run": "Our DFT code, B3LYP relaxation (20 atoms, 18 k-points, 5 steps): 31 s on 16 vCPUs (AMD EPYC)", "notes_on_the_results": {"notes": ["Its formation energy is from double hcp La (space group P6_3/mmc), hcp Sc (space group P6_3/mmc, ferromagnetic in the lowest state that our search found in B3LYP, unlike the real metal) and O₂ molecules."]}}, {"method": "HSE06", "program": "our DFT code", "values": {"formation energy": -3.677}, "volume_above_measured_percent": -0.5, "vCPU_hours": 0.69, "longest_run": "Our DFT code, HSE06 relaxation (20 atoms, 18 k-points, 5 steps): 1.7 min on 16 vCPUs (Intel Xeon)", "notes_on_the_results": {"notes": ["Its formation energy is from double hcp La (space group P6_3/mmc), hcp Sc (space group P6_3/mmc, ferromagnetic in the lowest state that our search found in HSE06, unlike the real metal; the moments lower it by about 60 meV per atom) and O₂ molecules."]}}, {"method": "HSE06", "program": "VASP 6.6.1", "values": {"formation energy": -3.688}, "volume_above_measured_percent": -0.7, "notes_on_the_results": {"notes": ["Its formation energy is from double hcp La (space group P6_3/mmc), hcp Sc (space group P6_3/mmc, ferromagnetic in the lowest state that our search found in HSE06, unlike the real metal; the moments lower it by about 60 meV per atom) and O₂ molecules."]}}, {"method": "HSE06+D3", "program": "our DFT code", "values": {"formation energy": -3.791}, "volume_above_measured_percent": -3.2, "vCPU_hours": 0.46, "longest_run": "Our DFT code, HSE06+D3 relaxation (20 atoms, 18 k-points, 5 steps): 48 s on 16 vCPUs (AMD EPYC)", "notes_on_the_results": {"notes": ["Its formation energy is from double hcp La (space group P6_3/mmc), hcp Sc (space group P6_3/mmc, ferromagnetic in the lowest state that our search found in HSE06+D3, unlike the real metal; the moments lower it by about 60 meV per atom) and O₂ molecules."]}}, {"method": "HSEsol", "program": "our DFT code", "values": {"formation energy": -3.777}, "volume_above_measured_percent": -2.8, "vCPU_hours": 1.5, "longest_run": "Our DFT code, HSEsol relaxation (20 atoms, 18 k-points, 6 steps): 4.1 min on 16 vCPUs (AMD EPYC)", "notes_on_the_results": {"notes": ["Its formation energy is from double hcp La (space group P6_3/mmc), hcp Sc (space group P6_3/mmc, ferromagnetic in the lowest state that our search found in HSEsol, unlike the real metal) and O₂ molecules."]}}, {"method": "PBE0", "program": "our DFT code", "values": {"formation energy": -3.706}, "volume_above_measured_percent": -0.5, "vCPU_hours": 0.59, "longest_run": "Our DFT code, PBE0 single point with band energies (20 atoms, 24 k-points, bands at 3 k-points): 54 s on 16 vCPUs (Intel Xeon)", "notes_on_the_results": {"notes": ["Its formation energy is from double hcp La (space group P6_3/mmc), hcp Sc (space group P6_3/mmc, ferromagnetic in the lowest state that our search found in PBE0, unlike the real metal) and O₂ molecules."]}}, {"method": "r²SCAN0", "program": "our DFT code", "values": {"formation energy": -3.92}, "volume_above_measured_percent": -1.1, "vCPU_hours": 0.68, "longest_run": "Our DFT code, r²SCAN0 relaxation (20 atoms, 18 k-points, 6 steps): 61 s on 16 vCPUs (AMD EPYC)", "notes_on_the_results": {"notes": ["Its formation energy is from double hcp La (space group P6_3/mmc), hcp Sc (space group P6_3/mmc, ferromagnetic in the lowest state that our search found in r²SCAN0, unlike the real metal) and O₂ molecules."]}}, {"method": "r²SCANh", "program": "our DFT code", "values": {"formation energy": -3.869}, "volume_above_measured_percent": -0.4, "vCPU_hours": 0.5, "longest_run": "Our DFT code, r²SCANh relaxation (20 atoms, 18 k-points, 5 steps): 53 s on 16 vCPUs (AMD EPYC)", "notes_on_the_results": {"notes": ["Its formation energy is from double hcp La (space group P6_3/mmc), hcp Sc (space group P6_3/mmc, ferromagnetic in the lowest state that our search found in r²SCANh, unlike the real metal; the moments lower it by about 75 meV per atom) and O₂ molecules."]}}]}, "without_a_value": [{"methods": ["AM05 in VASP"], "why": "It ran, and gave no value of this that we count. Its report says: Elemental O couldn't be calculated in AM05, so there is no formation energy."}, {"methods": ["r²SCAN-L in VASP"], "why": "Our set-up doesn't run it."}, {"methods": ["OFR2 in VASP"], "why": "Our set-up doesn't run it."}]}